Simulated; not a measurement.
{"step": "CH3CHCH* → CH2CHCH* + H*", "face": "C54-TiSi₂(111)", "about": "Part of a network of reactions for the thermal atomic layer deposition of TiSi2 on itself. The slab was cut from the crystal at rev-vdW-DF2's lattice (a = 4.805, b = 8.267, c = 8.541 Å), and is 6.9 Å thick, with its lowest 42% of atoms held and Si outermost. In rev-vdW-DF2 it had the lowest surface energy of 26 endings of 9 low-index faces that aren't polar, each in its smallest cell, at chemical potentials midway between those of the film's equilibria with its two neighbouring solids. In rev-vdW-DF2's tests of this slab with Cl, CO and an adatom, a finer k-mesh than the energies' moved an energy of adsorption by up to 0.01 eV (1.1%), a wider cell (where the site was the same) by 0.006 eV (0.5%), and more held layers by 0.04 eV (3.5%), where the percentages are of those energies' mean size. The film is taken to be this form of the crystal, though it may grow in another, or be amorphous.", "method": "Plane-wave PAW DFT in our DFT code. rev-vdW-DF2 made the structures and vibrations, from starts that learned potentials proposed, and r²SCAN+rVV10, optB88-vdW and RPBE are single points on those structures. optB88-vdW is close kin to rev-vdW-DF2, so their agreement shows little, and RPBE has no dispersion, so it binds large fragments too weakly. A star marks what is adsorbed. Each fragment is alone in its cell on a clean face, where a film that grows is crowded and rough. Energies are electronic, with no zero-point energy unless they say so. The slab is Ti24Si48, with its lowest 30 atoms held, in a cell of 1.36 nm² by 25 Å, with a dipole correction. Its k-mesh is 2×2 shifted for structures and 3×3 for energies, which are extrapolated from a Gaussian smearing of 0.2 eV. Each energy had a search for lower electronic states. rev-vdW-DF2's also tested for a magnet, and the other methods have spin only where it found one. Wavenumbers are with the slab held still, so by the reduced mass the stretch of a bond to one of its atoms is too low, by up to about half where that atom is much the lighter. Reactants and products are each at their lowest found, and apart, from runs that aren't among those timed here. Atoms count as bonded within 1.22 times the sum of their covalent radii plus 0.1 Å, and hollows of different stacking aren't told apart.", "search": "The learned potential PET-MAD began 18 scans and 40 guesses with the bonds half made, and refined the lowest, which it also tried at 24 other places. Another learned potential climbed from 32 copies of the lowest tops. DFT tried 4 of the lowest paths, and a lower one may exist. Moves between sites and conformers are taken to be faster than the step. One calculator jumped between all these structures, which is the likely cause of any warning on its trajectory's energy.", "known_errors": ["Against 15 barriers of small molecules on Ru, Rh, Ir and NiAl, derived from measurements (three are those of functionals that match molecular beams, one of them RPBE), the mean absolute error was 0.41 eV (46% of the mean size) in rev-vdW-DF2, 0.50 (55%) in r²SCAN+rVV10, 0.35 (39%) in optB88-vdW and 0.16 (18%) in RPBE. On average rev-vdW-DF2 put the 7 from the gas 0.56 eV (77%) too low, the 5 splittings on the surface 0.29 eV (31%) too low and the 3 recombinations 0.28 eV (22%) too high. In rev-vdW-DF2, 29 differences between them of over 0.2 eV (0.87 on average) were 58% off, and 86% had the right sign. So rev-vdW-DF2 missed our pass mark (0.2 eV and 25%, with differences under 50% off and 85% right in sign). RPBE met it. Trends between faces are barely tested. No measured case had a halogen, a precursor or a large ligand, or was on Mo or a silicide.", "A random 162 steps were searched again on PET-MAD alone, about three times as hard and from another seed. In rev-vdW-DF2 its top was over 0.1 eV lower (about 14% of a typical barrier) in 24, and that much higher in 11. Only 10 of the lower ones were converged saddles that lead to the products, and those were at most 0.5 eV lower.", "As a test of the program alone, VASP made r²SCAN+rVV10 single points on the same structures for 1099 steps of smaller fragments without spin. Its barriers differed from our DFT code's by a mean 0.004 eV (0.6% of their mean size), and by at most 0.03."], "outcome": "The top is a saddle that was converged on DFT's forces, with a negative curvature along its mode. DFT relaxations from its two sides gave the structures before and after it. Those could stop at 0.05 eV/Å, so either may be a shelf and no true minimum.", "top_above_the_reactants_eV": {"rev-vdW-DF2": 1.24, "r²SCAN+rVV10": 1.33, "optB88-vdW": 1.31, "RPBE": 1.42, "range": "0.18 eV, 14% of their mean size (0.09 eV without RPBE)"}, "reaction_energy_eV": {"rev-vdW-DF2": 0.12, "r²SCAN+rVV10": 0.15, "optB88-vdW": 0.15, "RPBE": 0.32, "range": "0.20 eV, 108% of their mean size (0.03 eV without RPBE)", "signs": "agree"}, "rates": {"about": "By transition-state theory, at kT/h over the highest in free energy of the top and the two sides, with no tunnelling, diffusion or count of equivalent paths. Where two fragments meet, a constant is per site, and is to be multiplied by both coverages. The adsorbate's atoms vibrate harmonically on a rigid slab, with imaginary modes and those under 50 cm⁻¹ raised to that, which understates the entropy of what is loosely bound.", "°C": [200, 300, 400], "forward": {"rev-vdW-DF2_zero_point_change_to_the_top_eV": -0.12, "rev-vdW-DF2_prefactor_over_the_top_at_300_°C_per_s": "3.3e+12", "log10_rate_constant_per_s": {"rev-vdW-DF2": [0.6, 2.7, 4.2], "r²SCAN+rVV10": [-0.4, 1.8, 3.5], "optB88-vdW": [-0.2, 2.1, 3.7], "RPBE": [-1.3, 1.1, 2.8], "range": [1.9, 1.6, 1.4], "range_without_RPBE": [1.0, 0.9, 0.7]}}, "backward": {"rev-vdW-DF2_zero_point_change_to_the_top_eV": -0.03, "rev-vdW-DF2_prefactor_over_the_top_at_300_°C_per_s": "1.4e+13", "log10_rate_constant_per_s": {"rev-vdW-DF2": [1.5, 3.6, 5.1], "r²SCAN+rVV10": [0.8, 3.0, 4.6], "optB88-vdW": [1.1, 3.3, 4.8], "RPBE": [1.7, 3.8, 5.2], "range": [0.9, 0.8, 0.6], "range_without_RPBE": [0.7, 0.6, 0.5]}}}, "in_rev-vdW-DF2": {"apart": {"CH3CHCH*": "C to 1 Si and 1 Ti (×2)", "CH2CHCH*": "C to 1 Si and 1 Ti (×2); C to 1 Ti", "H*": "H to 1 Si and 1 Ti"}, "along_the_path": {"before": {"eV_against_the_top_on_the_structures_mesh": -1.02, "parting_C5–H8_Å": 1.1, "bonded": "C to 1 Si and 1 Ti"}, "top": {"eV_against_the_top_on_the_structures_mesh": 0.0, "parting_C5–H8_Å": 1.64, "bonded": "C to 1 Si and 1 Ti; C to 1 Ti (×2); H to 1 Si and 1 Ti"}, "after": {"eV_against_the_top_on_the_structures_mesh": -0.86, "parting_C5–H8_Å": 2.56, "bonded": "C to 1 Si and 1 Ti; C to 1 Si; H to 1 Si and 2 Ti"}}, "at_the_top": {"bonds_to_the_slab_Å": {"C1–Si(s)": [1.85], "C1–Ti(s)": [2.4], "C3–Ti(s)": [2.42], "C5–Ti(s)": [2.54], "H8–Si(s)": [1.78], "H8–Ti(s)": [1.89]}, "own_bonds_Å": {"C1–H2": 1.09, "C1–C3": 1.4, "C3–H4": 1.1, "C3–C5": 1.42, "C5–H6": 1.09, "C5–H7": 1.09}, "bader_charge_e": -1.32, "bader_charges_e": {"C1": -0.92, "H2": 0.04, "C3": -0.09, "H4": 0.04, "C5": -0.15, "H6": 0.05, "H7": 0.05, "H8": -0.35}, "work_function_eV": {"clean": 4.68, "with_it": 4.35}, "d_band_centre_of_the_bonded_atoms_when_clean_eV": 1.13, "largest_move_of_a_slab_atom_Å": 0.52, "wavenumbers_cm-1": "870i 118 165 230 277 419 454 600 714 769 906 913 1001 1021 1072 1218 1278 1323 1403 1462 3009 3018 3033 3094", "structure_Å": "C1 0.00 0.00 1.08; H2 -0.97 0.48 1.27; C3 1.12 0.60 1.67; H4 1.00 1.58 2.14; C5 2.43 0.06 1.60; H6 2.54 -1.03 1.64; H7 3.24 0.62 2.08; H8 3.16 0.27 0.15; Ti(s) 1.51 0.50 -0.72; Si(s) -0.03 -1.59 0.14; Si(s) 3.51 -1.09 -0.94"}}, "run_times": ["a search for a fragment's poses with the learned potential PET-MAD (80 atoms): 457 s on 16 vCPUs (AMD EPYC).", "a search for a step's saddles with the learned potential PET-MAD (80 atoms): 779 s on 16 vCPUs (AMD EPYC).", "rev-vdW-DF2 search for a saddle and its ends in our DFT code, with the learned potential PET-MAD choosing the steps, 2 runs (80 atoms): 444 to 764 s each on 16 vCPUs (AMD EPYC).", "rev-vdW-DF2 relaxation of a slab in our DFT code (72 atoms): 25 s on 16 vCPUs (AMD EPYC).", "rev-vdW-DF2 single point on a slab in our DFT code, with a search for lower electronic states, 3 runs (72 to 80 atoms): 14 to 272 s each on 16 vCPUs (AMD EPYC).", "r²SCAN+rVV10 single point on a slab in our DFT code, with a search for lower electronic states, 2 runs (72 to 80 atoms): 85 to 125 s each on 16 vCPUs (AMD EPYC).", "optB88-vdW single point on a slab in our DFT code, with a search for lower electronic states, 2 runs (72 to 80 atoms): 27 to 34 s each on 16 vCPUs (AMD EPYC).", "RPBE single point on a slab in our DFT code, with a search for lower electronic states, 2 runs (72 to 80 atoms): 19 to 30 s each on 16 vCPUs (AMD EPYC).", "searches for saddles and their ends with a learned potential, and not DFT (80 atoms): 24 s on one shared H100.", "rev-vdW-DF2 force constants of an adsorbate by finite differences in our DFT code, 2 runs (80 atoms): 245 to 433 s each on 16 vCPUs (AMD EPYC)."]}